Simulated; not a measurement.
{"formula": "Sr2Pd5Ag5", "space_group": "Pmmm", "property": "optical response and colour of a metal", "method": {"name": "r²SCAN", "program": "dft", "known_error": "In our tests on 21 metals, its reflectance near 633 nm missed the measured one by 4 percentage points in the median, but by 19 to 28 in copper, TiN and AuAl₂, and in an earlier test by 38 in VN."}, "notes": ["The spectrum is that of independent particles, without local fields or spin–orbit coupling. The free electrons' damping isn't calculated, but taken as 0.1 eV. The transitions between bands are smeared by 0.1 eV, and their lifetimes, which would smooth peaks and dips, are left out.", "A reflectance is a flat surface's at normal incidence, and the colour is that of its mirror reflection in daylight. They and ε are means over polarisations. The film is free-standing and has that mean ε, and the sunlight is AM1.5G. The sphere is far smaller than the wavelength, and a value for a range is a mean over photon energy.", "r²SCAN puts the filled d bands of Ag too high, so any transitions from them begin too low, in a true metal by some tenths of an eV.", "The lowest plasmon is taken as the first energy at which ε₁ rises through zero with an ε₂ under 2, or under 5 if that zero is sharp. The strongest peak of energy loss can lie far higher."], "values": {"unscreened_plasma_energy_of_free_electrons_eV": 4.31, "least_unscreened_plasma_energy_over_polarisations_eV": 3.77, "polarisation_of_plasmon_and_onset": "along a", "lowest_plasmon_eV": 7.2, "interband_onset_eV": null, "reflectance_percent": {"450 nm": 55, "550 nm": 56, "633 nm": 57, "650 nm": 58}, "permittivity_at_633_nm": {"ε1": -4.1, "ε2": 17}, "interband_ε2": {"0.5 eV": 15, "0.75 eV": 21, "1 eV": 22, "1.25 eV": 22, "1.5 eV": 27, "2 eV": 17, "3 eV": 9.1, "5 eV": 3.5}, "plasmonic_quality_−ε1/ε2_at_633_nm": 0.23, "colour_CIELAB": {"L*": 79, "a*": 0, "b*": 1, "C*": 1}, "sunlight_absorbed_by_an_opaque_piece_percent": 42, "daylight_through_a_10_nm_film_percent": 27, "width_of_hyperbolic_range_eV": 0.0, "absorption_of_a_small_sphere_in_water_um2_per_um3": {"400 to 700 nm": 20, "700 to 1350 nm": 5.2}, "mean_interband_ε2_from_800_to_2500_nm": 21}, "structure": {"cell": {"a": 4.458, "b": 5.569, "c": 9.629}, "sites": [["Sr", "1a", 0, 0, 0], ["Sr", "1g", 0, 0.5, 0.5], ["Pd", "1d", 0.5, 0, 0.5], ["Pd", "4v", 0.5, 0.2493, 0.2511], ["Ag", "1f", 0.5, 0.5, 0], ["Ag", "2q", 0, 0, 0.3334], ["Ag", "2r", 0, 0.5, 0.1727]], "relaxed_in": "r²SCAN", "starting_structure": "a calculated one from the Alexandria database"}, "ground_state": {"method": "r²SCAN", "program": "dft", "energy_above_hull_meV_per_atom": 14, "magnetic_order": "none"}, "notes_on_the_results": {"notes": ["The free electrons' plasma energy is 4.31 eV (5.2 along a, 3.8 along b and 3.8 along c). The plasmon is given for light polarised along a, where the crystal conducts best. With the transitions between bands, the lowest plasmon lies at 7.20 eV, where that polarisation's ε₁ rises through zero and ε₂, with the free electrons' part, is 1.5. By axis, the lowest plasmons are: 7.20 eV along a, none under 8 eV (a zero at 0.84 eV is too damped) along b and none under 8 eV (a zero at 0.83 eV is too damped) along c.", "Up to 8 eV, the mean ε₂ of the transitions between bands has a local peak of 27 at 1.6 eV. For light polarised along a, the ε₂ of the transitions between bands is already over 1 at 0.3 eV, the lowest energy that is looked at, so no onset is given. A clear window, in which it stays under 1 just above the plasmon, is looked for only where the plasmon lies under 5 eV.", "At 633 nm, depending on the polarisation, it reflects 57% along a, 57% along b and 55% along c, a contrast of 2 points.", "The absorption of a small sphere of it in water has no strong, clear peak between 0.5 and 5 eV, but rises to 90 μm² per μm³ by 5 eV. The sphere's plasmon needs ε₁ near −3.5 and a small ε₂.", "From 0.84 eV to 1.70 eV, ε₁ is negative for one polarisation and positive for another, and that is the widest of several such stretches. But to count as hyperbolic it has to be larger in size than ε₂ in both, and no such range is 0.05 eV wide. Within that stretch it comes nearest at 1.07 eV, where ε is −16 + 30i along a, 10 + 24i along b and 8.3 + 16i along c."]}, "run_times": {"this_property": ["r²SCAN single point with independent-particle optics (12 atoms, 252 k-points, 126-point k-mesh for the optics, 208 bands, k·p interpolation between the k-points): 2.7 min on 4 vCPUs (AMD EPYC)."]}}